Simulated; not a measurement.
{"formula": "TlBiS2", "space_group": "R-3m", "property": "relaxed structure and ground state", "method": {"name": "optB88-vdW", "program": "VASP 6.6.1", "in_general": "The crystal is relaxed with density functional theory in VASP, a plane-wave PAW code, using optB88-vdW, a nonlocal van der Waals functional, with spin. DFT starts from a learned potential's guess (PET-MAD or PET-OMat) where that lies near the starting structure, and from the starting structure too where the guess goes far. A few collinear magnetic orders are tried wherever a moment survives, and the relaxation keeps the starting symmetry unless such an order lowers it. All this is at 0 K, for perfectly ordered crystals, without zero-point energy, spin–orbit coupling or a Hubbard U. VASP gives the energies, forces and stresses, and our own optimiser moves the atoms and the cell, with the stress corrected for the finite cutoff.", "caveats": ["Spin–orbit coupling, which is left out, may narrow or close this gap. In our tests on 266 insulators with bismuth, pooled over methods from PBE and r²SCAN to hybrids and G₀W₀, it took 0.45 eV off the gap in the median, and up to 1.7."]}, "structure": {"cell": {"a": 4.147, "c": 22.161}, "sites": [["Tl", "3a", 0, 0, 0], ["Bi", "3b", 0, 0, 0.5], ["S", "6c", 0, 0, 0.2379]], "relaxed_in": "optB88-vdW", "starting_structure": "a measured one from the Crystallography Open Database", "before_relaxation": {"space_group": "R-3m", "cell": {"a": 4.104, "c": 21.872}, "sites": [["Tl", "3a", 0, 0, 0], ["Bi", "3b", 0, 0, 0.5], ["S", "6c", 0, 0, 0.2376]]}}, "values": {"volume_Å3_per_atom": 27.5, "density_g_per_cm3": 7.21, "formation_energy_eV_per_atom": -0.498, "band_gap_eV": 0.44, "least_direct_gap_eV": 0.44, "magnetic_order": "none"}, "measured": ["Measured at 295 K: a = 4.104 Å and c = 21.872 Å (Teske and Bensch, Acta Crystallographica E, 2006; COD 2209681). The relaxed volume is 3.5% larger. In the measured cell, the relaxed fractional coordinates put every atom within 0.01 Å of its measured place."], "notes_on_the_results": {"notes": ["Relaxed TlBiS₂: space group R-3m, 4 atoms in the primitive cell, 27.50 Å³ per atom, 7.21 g/cm³", "Neighbours: Tl has 6 S at 3.19 Å [TlS₆ octahedron, angles 81 to 99°]. Bi has 6 S at 2.87 Å [BiS₆ octahedron]. S has 3 Bi at 2.87 Å and 3 Tl at 3.19 Å.", "Formation energy: −0.498 eV per atom, from hcp Tl (space group P6_3/mmc), rhombohedral Bi (space group R-3m) and orthorhombic S₈ (space group Fddd).", "Magnetism: no moments survive from a start with parallel spins.", "Band gap (optB88-vdW): 0.44 eV, direct, at Γ. Spin–orbit coupling, which is left out, may narrow or close this gap. In our tests on 266 insulators with bismuth, pooled over methods from PBE and r²SCAN to hybrids and G₀W₀, it took 0.45 eV off the gap in the median, and up to 1.7."]}, "run_times": {"this_calculation": ["VASP, optB88-vdW single point (4 atoms, 49 k-points, spin-polarised, light settings): 21 s on 16 vCPUs (AMD EPYC).", "The learned potential PET-OMat, finite-difference Hessian to precondition DFT's relaxation, 2 runs (4 atoms): 8 s each on 4 vCPUs (Intel Xeon).", "VASP, optB88-vdW relaxation, 2 runs (4 atoms, 3 steps): 1.8 min (100 k-points) and 1.9 min (196 k-points) on 16 vCPUs (AMD EPYC).", "VASP, optB88-vdW single point with band energies (4 atoms, 196 k-points, bands at 164 k-points): 66 s on 16 vCPUs (AMD EPYC).", "Together these used 83 vCPU-minutes."]}}